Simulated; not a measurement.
{"material": "amorphous Ge₁₇Si₁₅As₈Se₆₀", "nominal_atomic_percent": {"As": 8.0, "Ge": 17.0, "Se": 60.0, "Si": 15.0}, "how_its_cells_were_made": "A learned potential (a NEP) cooled 6 melts of about 100 atoms (starting temperature 1200 K) at 0.7 K/ps, under 0.3 GPa, and another, PET-MAD, annealed them. VASP, in r²SCAN+rVV10 without spin, then relaxed each glass's atoms and volume at 0 K. The melts were cooled under a load, which was chosen to bring six trial glasses near their measured densities. So fast a quench leaves more disorder than a real glass has, and the composition may really crystallise or unmix.", "cell": "Number 3 of 6. One cell's values scatter about the glass's.", "atoms_in_the_cell": {"As": 8, "Ge": 17, "Se": 60, "Si": 15}, "structure": {"method": "A learned potential's quench, last relaxed in r²SCAN+rVV10 by our DFT code.", "cubic_cell_side_angstrom": 14.298, "positions_angstrom": {"As": [[6.99, 7.15, 7.08], [9.03, 12.33, 4.03], [4.28, 13.84, 8.92], [7.65, 10.35, 4.59], [8.65, 5.43, 1.18], [13.15, 11.58, 3.28], [9.98, 12.02, 6.31], [4.33, 12.74, 0.22]], "Ge": [[13.11, 13.22, 13.65], [8.17, 2.08, 2.03], [8.86, 8.87, 0.88], [2.22, 11.48, 10.51], [6.1, 10.9, 2.78], [0.27, 13.47, 4.0], [14.11, 0.26, 10.56], [5.6, 10.68, 13.36], [6.16, 11.25, 6.36], [5.53, 3.6, 11.46], [5.63, 11.91, 9.97], [3.6, 0.56, 11.06], [11.36, 12.13, 9.32], [9.15, 4.28, 10.89], [2.37, 10.97, 2.84], [1.93, 2.29, 3.4], [12.36, 12.1, 5.65]], "Se": [[7.25, 10.99, 8.45], [6.88, 12.32, 11.91], [2.02, 2.41, 11.07], [4.51, 3.15, 8.41], [4.15, 10.15, 10.59], [10.25, 8.44, 6.51], [7.47, 4.9, 6.42], [7.13, 7.33, 1.2], [11.1, 4.52, 6.65], [7.67, 4.01, 12.66], [12.89, 12.41, 11.24], [4.52, 5.19, 13.41], [9.96, 8.47, 13.1], [7.65, 0.32, 0.57], [2.43, 8.12, 13.28], [2.8, 1.35, 5.43], [13.46, 9.79, 14.14], [5.4, 1.34, 12.36], [12.26, 6.24, 0.95], [2.21, 12.75, 8.5], [9.5, 0.0, 6.89], [4.39, 4.53, 5.09], [11.3, 4.15, 11.87], [0.43, 9.8, 3.59], [13.23, 7.06, 11.96], [0.21, 0.98, 2.44], [3.49, 6.29, 2.12], [2.27, 5.95, 10.35], [12.26, 1.51, 9.37], [5.82, 13.57, 5.87], [1.1, 4.61, 13.95], [10.38, 2.45, 1.21], [9.12, 6.29, 9.55], [1.26, 4.09, 7.56], [2.09, 11.75, 0.66], [13.22, 10.9, 7.6], [4.23, 9.43, 2.66], [9.58, 5.55, 3.45], [2.26, 13.21, 12.22], [13.44, 14.19, 5.97], [13.34, 1.38, 12.89], [3.6, 2.42, 1.65], [0.81, 4.35, 3.83], [13.13, 7.25, 8.12], [2.48, 12.78, 4.39], [3.91, 10.4, 6.41], [0.58, 9.74, 10.42], [5.26, 13.06, 2.42], [6.03, 7.69, 4.89], [6.82, 4.04, 1.85], [7.58, 1.87, 4.33], [2.13, 7.5, 5.37], [4.8, 7.11, 8.11], [10.8, 9.77, 9.98], [9.71, 0.72, 11.92], [8.81, 2.77, 9.09], [12.89, 6.95, 4.43], [7.64, 10.95, 0.84], [10.97, 13.08, 0.55], [10.52, 9.15, 2.58]], "Si": [[11.6, 1.91, 11.46], [9.16, 4.7, 7.91], [11.79, 9.11, 8.11], [9.82, 0.61, 14.21], [7.95, 14.09, 5.2], [0.38, 8.76, 12.47], [12.11, 7.97, 13.76], [11.74, 6.7, 6.4], [11.23, 6.97, 2.84], [4.21, 8.15, 6.18], [2.57, 3.84, 9.43], [3.07, 4.46, 0.82], [2.68, 5.64, 4.14], [3.15, 3.32, 6.55], [2.45, 5.92, 12.62]]}}, "density": {"method": "The volume that VASP's r²SCAN+rVV10 gave after the learned potential's quench.", "known_error": "It was about 4% under the measured density in 32 chalcogenide glasses and films.", "g_per_cm3": 3.97}, "thermal_conductivity": {"method": "Calculated by the harmonic theory of Allen and Feldman, in r²SCAN+rVV10 without spin, by our plane-wave PAW DFT code. That relaxed the cell's atoms again at its volume, to 0.003 eV/Å, and found its force constants by perturbation theory, at 300 eV and Γ. They were interpolated to 4×4×4 wavevectors, with the long-ranged forces of the Born charges. A mode's diffusivity sums its couplings to the others by the heat flux, and we gave that sum's delta function a Gaussian's standard deviation of 0.46 meV, which is four spacings of the lower half of the modes. The modes have Bose–Einstein statistics, and the structure is frozen at every temperature. Anharmonicity, the long free paths of sound waves, any electrons' heat and a film's interfaces are left out.", "known_error": "It usually reads low, and it failed its check on changes. For about 35 chalcogenide glasses and films at room temperature, it gave a median of about 0.75 of the measured value, and 0.6 to 1.15 for eight in ten. Most bulk selenides read about 0.7, as did Ge₂Sb₂Te₅, the best-measured film, while one laboratory's films and two Te-rich glasses mostly read high. It followed the changes among bulk Ge–Ga–Se glasses, but among like tellurides it did worse than assuming none. Other temperatures are unchecked, and many such glasses soften or crystallise below 600 K.", "at_300_k_w_per_m_k": 0.161, "along_x_y_and_z_at_300_k_w_per_m_k": [0.144, 0.161, 0.18], "by_temperature_w_per_m_k": {"100 K": 0.14, "150 K": 0.151, "200 K": 0.156, "250 K": 0.159, "300 K": 0.161, "400 K": 0.163, "500 K": 0.165, "600 K": 0.165}}, "dielectric_response": {"method": "Perturbation theory in r²SCAN+rVV10 by our DFT code, on one shifted k-point, with the ions' part from the harmonic modes at Γ. One soft mode can dominate that part in a cell.", "known_error": "These weren't checked against measurements, and defect levels in a quenched cell's gap can inflate them. In 99 chalcogenide cells the electronic constant was a median 6% above that of a method in VASP, and the static one 9%.", "electronic_dielectric_constant": 6.28, "static_dielectric_constant": 8.54, "mean_born_charges_e": {"As": 0.62, "Ge": 2.15, "Se": -1.28, "Si": 2.37}}, "run_times": ["r²SCAN+rVV10 relaxation, perturbation theory with a field and Allen–Feldman sums in our DFT code (100 atoms): 949 s on 16 vCPUs (AMD EPYC)."]}